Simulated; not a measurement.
{"formula": "Sc2SiO5", "space_group": "C2/c", "property": "shifts of the vibrations at Γ with pressure", "method": {"name": "harmonic modes at Γ, from force constants by perturbation theory in r²SCAN, in cells with 2% less and more volume, with the shape and atoms relaxed", "program": "The DFT code, with our own scripts for the modes and their slopes", "known_error": "In our tests on 14 insulators without moments, half of 62 measured slopes, all under 10 cm⁻¹ per GPa, were met within 0.4, and nine in ten within 1.1."}, "notes": ["A Grüneisen parameter is −d ln ν/d ln V, and a slope is that times the frequency over the bulk modulus, both at zero pressure and 0 K.", "In our tests, two codes' Grüneisen parameters differed by up to 0.15 for lines above 170 cm⁻¹, and mostly by up to 0.4 for those from 90 to 150, and none under 90 was compared. For a line near 90 cm⁻¹ that pressure softens fast, they were −5.9 and −4.4.", "Polar modes are taken at their transverse frequencies.", "The cell's angles change too, so the axes' changes needn't add up to the volume's.", "The remaining notes are on the crystal's structure and ground state.", "The gap in r²SCAN is typically 20 to 30% too narrow, by our tests."], "structure": {"cell": {"a": 13.664, "b": 6.426, "c": 9.966, "beta": 121.01}, "sites": [["Sc", "8f", 0.0452, 0.2455, 0.4872], ["Sc", "8f", 0.1409, 0.1172, 0.8445], ["Si", "8f", 0.1812, 0.4024, 0.309], ["O", "8f", 0.0137, 0.0956, 0.8927], ["O", "8f", 0.0814, 0.4718, 0.1346], ["O", "8f", 0.1294, 0.2046, 0.3549], ["O", "8f", 0.2021, 0.156, 0.6878], ["O", "8f", 0.2025, 0.4164, 0.934]], "relaxed_in": "r²SCAN", "starting_structure": "a calculated one from the Materials Project"}, "values": {"highest_mode_slope_cm-1_per_GPa": 5.1, "highest_mode_gruneisen_parameter": 0.63, "least_gruneisen_parameter_of_modes_from_50_cm-1": null, "modes": [{"frequency_cm-1": 116, "symmetry": "Bu", "allowed_in": "infrared", "gruneisen_parameter": -2.7, "slope_cm-1_per_GPa": -2.5, "kinetic_energy_and_motion": "O 53%, Sc 41%"}, {"frequency_cm-1": 123, "symmetry": "Bg", "allowed_in": "Raman", "gruneisen_parameter": 1.8, "slope_cm-1_per_GPa": 1.8, "kinetic_energy_and_motion": "O 45%, Sc 44%"}, {"frequency_cm-1": 125, "symmetry": "Ag", "allowed_in": "Raman", "gruneisen_parameter": -1.4, "slope_cm-1_per_GPa": -1.4, "kinetic_energy_and_motion": "Sc 53%, O 40%"}, {"frequency_cm-1": 127, "symmetry": "Bu", "allowed_in": "infrared", "gruneisen_parameter": 2.5, "slope_cm-1_per_GPa": 2.5, "kinetic_energy_and_motion": "Sc 79%, O 18%"}, {"frequency_cm-1": 144, "symmetry": "Au", "allowed_in": "infrared", "gruneisen_parameter": 0.9, "slope_cm-1_per_GPa": 1.0, "kinetic_energy_and_motion": "Sc 61%, O 36%"}, {"frequency_cm-1": 145, "symmetry": "Bu", "allowed_in": "infrared", "gruneisen_parameter": 1.2, "slope_cm-1_per_GPa": 1.4, "kinetic_energy_and_motion": "O 73%, Sc 25%"}, {"frequency_cm-1": 154, "symmetry": "Bg", "allowed_in": "Raman", "gruneisen_parameter": 0.1, "slope_cm-1_per_GPa": 0.1, "kinetic_energy_and_motion": "O 70%, Sc 25%; turns SiO₄ groups"}, {"frequency_cm-1": 155, "symmetry": "Ag", "allowed_in": "Raman", "gruneisen_parameter": -1.6, "slope_cm-1_per_GPa": -2.0, "kinetic_energy_and_motion": "Sc 49%, O 47%"}, {"frequency_cm-1": 161, "symmetry": "Au", "allowed_in": "infrared", "gruneisen_parameter": 1.8, "slope_cm-1_per_GPa": 2.3, "kinetic_energy_and_motion": "Sc 72%, O 24%"}, {"frequency_cm-1": 164, "symmetry": "Ag", "allowed_in": "Raman", "gruneisen_parameter": -0.8, "slope_cm-1_per_GPa": -1.0, "kinetic_energy_and_motion": "O 64%, Sc 19%, Si 18%; shifts SiO₄ groups"}, {"frequency_cm-1": 179, "symmetry": "Au", "allowed_in": "infrared", "gruneisen_parameter": 0.16, "slope_cm-1_per_GPa": 0.2, "kinetic_energy_and_motion": "O 54%, Sc 41%"}, {"frequency_cm-1": 180, "symmetry": "Bg", "allowed_in": "Raman", "gruneisen_parameter": 1.9, "slope_cm-1_per_GPa": 2.7, "kinetic_energy_and_motion": "Sc 59%, O 40%"}, {"frequency_cm-1": 181, "symmetry": "Bg", "allowed_in": "Raman", "gruneisen_parameter": -2.3, "slope_cm-1_per_GPa": -3.3, "kinetic_energy_and_motion": "O 69%, Sc 27%; turns SiO₄ groups"}, {"frequency_cm-1": 186, "symmetry": "Bu", "allowed_in": "infrared", "gruneisen_parameter": 1.49, "slope_cm-1_per_GPa": 2.2, "kinetic_energy_and_motion": "O 73%, Sc 16%"}, {"frequency_cm-1": 191, "symmetry": "Au", "allowed_in": "infrared", "gruneisen_parameter": 1.54, "slope_cm-1_per_GPa": 2.3, "kinetic_energy_and_motion": "O 44%, Sc 41%"}, {"frequency_cm-1": 192, "symmetry": "Bg", "allowed_in": "Raman", "gruneisen_parameter": -0.53, "slope_cm-1_per_GPa": -0.8, "kinetic_energy_and_motion": "Sc 50%, O 39%"}, {"frequency_cm-1": 197, "symmetry": "Ag", "allowed_in": "Raman", "gruneisen_parameter": 3.18, "slope_cm-1_per_GPa": 5.0, "kinetic_energy_and_motion": "Sc 54%, O 42%; stretches Sc–O"}, {"frequency_cm-1": 210, "symmetry": "Bu", "allowed_in": "infrared", "gruneisen_parameter": 0.26, "slope_cm-1_per_GPa": 0.4, "kinetic_energy_and_motion": "O 74%, Sc 22%"}, {"frequency_cm-1": 224, "symmetry": "Bg", "allowed_in": "Raman", "gruneisen_parameter": 0.53, "slope_cm-1_per_GPa": 0.9, "kinetic_energy_and_motion": "Sc 51%, O 41%"}, {"frequency_cm-1": 225, "symmetry": "Au", "allowed_in": "infrared", "gruneisen_parameter": 0.51, "slope_cm-1_per_GPa": 0.9, "kinetic_energy_and_motion": "O 59%, Sc 32%"}, {"frequency_cm-1": 231, "symmetry": "Bu", "allowed_in": "infrared", "gruneisen_parameter": 1.12, "slope_cm-1_per_GPa": 2.0, "kinetic_energy_and_motion": "Sc 49%, O 43%"}, {"frequency_cm-1": 232, "symmetry": "Ag", "allowed_in": "Raman", "gruneisen_parameter": 0.75, "slope_cm-1_per_GPa": 1.4, "kinetic_energy_and_motion": "Sc 50%, O 34%, Si 15%"}, {"frequency_cm-1": 235, "symmetry": "Au", "allowed_in": "infrared", "gruneisen_parameter": -0.01, "slope_cm-1_per_GPa": 0.0, "kinetic_energy_and_motion": "O 85%; turns SiO₄ groups"}, {"frequency_cm-1": 243, "symmetry": "Ag", "allowed_in": "Raman", "gruneisen_parameter": 0.52, "slope_cm-1_per_GPa": 1.0, "kinetic_energy_and_motion": "O 76%, Sc 20%; turns SiO₄ groups"}, {"frequency_cm-1": 243, "symmetry": "Bg", "allowed_in": "Raman", "gruneisen_parameter": 0.85, "slope_cm-1_per_GPa": 1.6, "kinetic_energy_and_motion": "O 49%, Sc 48%"}, {"frequency_cm-1": 254, "symmetry": "Ag", "allowed_in": "Raman", "gruneisen_parameter": 1.85, "slope_cm-1_per_GPa": 3.7, "kinetic_energy_and_motion": "Sc 67%, O 27%"}, {"frequency_cm-1": 255, "symmetry": "Bg", "allowed_in": "Raman", "gruneisen_parameter": 1.03, "slope_cm-1_per_GPa": 2.1, "kinetic_energy_and_motion": "Sc 47%, O 36%, Si 17%"}, {"frequency_cm-1": 265, "symmetry": "Ag", "allowed_in": "Raman", "gruneisen_parameter": 0.65, "slope_cm-1_per_GPa": 1.4, "kinetic_energy_and_motion": "O 53%, Sc 31%, Si 17%"}, {"frequency_cm-1": 270, "symmetry": "Bu", "allowed_in": "infrared", "gruneisen_parameter": 1.35, "slope_cm-1_per_GPa": 2.9, "kinetic_energy_and_motion": "O 61%, Sc 35%"}, {"frequency_cm-1": 272, "symmetry": "Au", "allowed_in": "infrared", "gruneisen_parameter": 0.99, "slope_cm-1_per_GPa": 2.1, "kinetic_energy_and_motion": "O 48%, Sc 38%"}, {"frequency_cm-1": 296, "symmetry": "Ag", "allowed_in": "Raman", "gruneisen_parameter": 1.25, "slope_cm-1_per_GPa": 2.9, "kinetic_energy_and_motion": "O 55%, Sc 44%"}, {"frequency_cm-1": 296, "symmetry": "Au", "allowed_in": "infrared", "gruneisen_parameter": 1.25, "slope_cm-1_per_GPa": 2.9, "kinetic_energy_and_motion": "O 83%, Sc 17%"}, {"frequency_cm-1": 302, "symmetry": "Bu", "allowed_in": "infrared", "gruneisen_parameter": 0.92, "slope_cm-1_per_GPa": 2.2, "kinetic_energy_and_motion": "O 64%, Sc 31%"}, {"frequency_cm-1": 308, "symmetry": "Bg", "allowed_in": "Raman", "gruneisen_parameter": 0.62, "slope_cm-1_per_GPa": 1.5, "kinetic_energy_and_motion": "Sc 45%, O 45%"}, {"frequency_cm-1": 309, "symmetry": "Au", "allowed_in": "infrared", "gruneisen_parameter": 1.43, "slope_cm-1_per_GPa": 3.5, "kinetic_energy_and_motion": "Sc 49%, O 38%"}, {"frequency_cm-1": 313, "symmetry": "Bg", "allowed_in": "Raman", "gruneisen_parameter": 1.41, "slope_cm-1_per_GPa": 3.5, "kinetic_energy_and_motion": "O 63%, Sc 28%"}, {"frequency_cm-1": 330, "symmetry": "Ag", "allowed_in": "Raman", "gruneisen_parameter": 1.08, "slope_cm-1_per_GPa": 2.8, "kinetic_energy_and_motion": "O 49%, Sc 49%"}, {"frequency_cm-1": 337, "symmetry": "Au", "allowed_in": "infrared", "gruneisen_parameter": 1.11, "slope_cm-1_per_GPa": 3.0, "kinetic_energy_and_motion": "O 56%, Sc 40%; stretches Sc–O"}, {"frequency_cm-1": 344, "symmetry": "Bg", "allowed_in": "Raman", "gruneisen_parameter": 1.69, "slope_cm-1_per_GPa": 4.6, "kinetic_energy_and_motion": "O 63%, Sc 29%; stretches Sc–O"}, {"frequency_cm-1": 347, "symmetry": "Bu", "allowed_in": "infrared", "gruneisen_parameter": 1.1, "slope_cm-1_per_GPa": 3.0, "kinetic_energy_and_motion": "O 66%, Sc 29%; stretches Sc–O"}, {"frequency_cm-1": 358, "symmetry": "Bg", "allowed_in": "Raman", "gruneisen_parameter": 0.94, "slope_cm-1_per_GPa": 2.7, "kinetic_energy_and_motion": "O 80%; stretches Sc–O"}, {"frequency_cm-1": 360, "symmetry": "Bu", "allowed_in": "infrared", "gruneisen_parameter": 0.9, "slope_cm-1_per_GPa": 2.6, "kinetic_energy_and_motion": "Sc 68%, O 26%; stretches Sc–O"}, {"frequency_cm-1": 360, "symmetry": "Au", "allowed_in": "infrared", "gruneisen_parameter": 1.02, "slope_cm-1_per_GPa": 2.9, "kinetic_energy_and_motion": "O 61%, Sc 29%"}, {"frequency_cm-1": 363, "symmetry": "Ag", "allowed_in": "Raman", "gruneisen_parameter": 1.32, "slope_cm-1_per_GPa": 3.8, "kinetic_energy_and_motion": "O 74%, Sc 20%; stretches Sc–O"}, {"frequency_cm-1": 372, "symmetry": "Bu", "allowed_in": "infrared", "gruneisen_parameter": 1.34, "slope_cm-1_per_GPa": 3.9, "kinetic_energy_and_motion": "O 59%, Sc 33%; stretches Sc–O"}, {"frequency_cm-1": 378, "symmetry": "Ag", "allowed_in": "Raman", "gruneisen_parameter": 1.51, "slope_cm-1_per_GPa": 4.5, "kinetic_energy_and_motion": "O 69%, Sc 21%; stretches Sc–O"}, {"frequency_cm-1": 380, "symmetry": "Au", "allowed_in": "infrared", "gruneisen_parameter": 1.3, "slope_cm-1_per_GPa": 3.9, "kinetic_energy_and_motion": "O 66%, Sc 32%; stretches Sc–O"}, {"frequency_cm-1": 383, "symmetry": "Bg", "allowed_in": "Raman", "gruneisen_parameter": 1.0, "slope_cm-1_per_GPa": 3.0, "kinetic_energy_and_motion": "O 63%, Sc 29%; stretches Sc–O"}, {"frequency_cm-1": 395, "symmetry": "Bu", "allowed_in": "infrared", "gruneisen_parameter": 0.92, "slope_cm-1_per_GPa": 2.9, "kinetic_energy_and_motion": "O 76%, Sc 22%; stretches Sc–O"}, {"frequency_cm-1": 395, "symmetry": "Ag", "allowed_in": "Raman", "gruneisen_parameter": 1.07, "slope_cm-1_per_GPa": 3.4, "kinetic_energy_and_motion": "O 59%, Sc 36%; stretches Sc–O"}, {"frequency_cm-1": 401, "symmetry": "Au", "allowed_in": "infrared", "gruneisen_parameter": 1.21, "slope_cm-1_per_GPa": 3.8, "kinetic_energy_and_motion": "O 61%, Sc 24%; stretches Sc–O"}, {"frequency_cm-1": 406, "symmetry": "Bg", "allowed_in": "Raman", "gruneisen_parameter": 0.87, "slope_cm-1_per_GPa": 2.8, "kinetic_energy_and_motion": "O 68%, Sc 24%; stretches Sc–O"}, {"frequency_cm-1": 408, "symmetry": "Ag", "allowed_in": "Raman", "gruneisen_parameter": 1.32, "slope_cm-1_per_GPa": 4.3, "kinetic_energy_and_motion": "O 78%, Sc 19%; stretches Sc–O"}, {"frequency_cm-1": 415, "symmetry": "Bu", "allowed_in": "infrared", "gruneisen_parameter": 1.3, "slope_cm-1_per_GPa": 4.2, "kinetic_energy_and_motion": "O 64%, Sc 27%; stretches Sc–O"}, {"frequency_cm-1": 428, "symmetry": "Bg", "allowed_in": "Raman", "gruneisen_parameter": 0.95, "slope_cm-1_per_GPa": 3.2, "kinetic_energy_and_motion": "O 50%, Sc 46%; stretches Sc–O"}, {"frequency_cm-1": 431, "symmetry": "Ag", "allowed_in": "Raman", "gruneisen_parameter": 0.8, "slope_cm-1_per_GPa": 2.7, "kinetic_energy_and_motion": "O 92%; bends SiO₄ groups"}, {"frequency_cm-1": 431, "symmetry": "Au", "allowed_in": "infrared", "gruneisen_parameter": 0.78, "slope_cm-1_per_GPa": 2.6, "kinetic_energy_and_motion": "O 81%, Sc 15%"}, {"frequency_cm-1": 442, "symmetry": "Ag", "allowed_in": "Raman", "gruneisen_parameter": 0.46, "slope_cm-1_per_GPa": 1.6, "kinetic_energy_and_motion": "O 54%, Sc 33%"}, {"frequency_cm-1": 460, "symmetry": "Bg", "allowed_in": "Raman", "gruneisen_parameter": 0.61, "slope_cm-1_per_GPa": 2.2, "kinetic_energy_and_motion": "O 92%; bends SiO₄ groups"}, {"frequency_cm-1": 473, "symmetry": "Au", "allowed_in": "infrared", "gruneisen_parameter": null, "slope_cm-1_per_GPa": null, "kinetic_energy_and_motion": "O 83%; bends SiO₄ groups"}, {"frequency_cm-1": 493, "symmetry": "Bu", "allowed_in": "infrared", "gruneisen_parameter": 0.23, "slope_cm-1_per_GPa": 0.9, "kinetic_energy_and_motion": "O 82%; bends SiO₄ groups"}, {"frequency_cm-1": 526, "symmetry": "Bu", "allowed_in": "infrared", "gruneisen_parameter": 0.78, "slope_cm-1_per_GPa": 3.2, "kinetic_energy_and_motion": "O 60%, Si 32%; bends SiO₄ groups"}, {"frequency_cm-1": 530, "symmetry": "Bg", "allowed_in": "Raman", "gruneisen_parameter": 0.68, "slope_cm-1_per_GPa": 2.9, "kinetic_energy_and_motion": "O 63%, Si 28%; bends SiO₄ groups"}, {"frequency_cm-1": 539, "symmetry": "Au", "allowed_in": "infrared", "gruneisen_parameter": 0.79, "slope_cm-1_per_GPa": 3.4, "kinetic_energy_and_motion": "O 71%, Si 18%; bends SiO₄ groups"}, {"frequency_cm-1": 543, "symmetry": "Ag", "allowed_in": "Raman", "gruneisen_parameter": 0.66, "slope_cm-1_per_GPa": 2.8, "kinetic_energy_and_motion": "O 65%, Si 24%; bends SiO₄ groups"}, {"frequency_cm-1": 546, "symmetry": "Bu", "allowed_in": "infrared", "gruneisen_parameter": 0.37, "slope_cm-1_per_GPa": 1.6, "kinetic_energy_and_motion": "O 79%; bends SiO₄ groups"}, {"frequency_cm-1": 559, "symmetry": "Ag", "allowed_in": "Raman", "gruneisen_parameter": 0.51, "slope_cm-1_per_GPa": 2.3, "kinetic_energy_and_motion": "O 72%, Si 23%; bends SiO₄ groups"}, {"frequency_cm-1": 559, "symmetry": "Au", "allowed_in": "infrared", "gruneisen_parameter": 0.69, "slope_cm-1_per_GPa": 3.0, "kinetic_energy_and_motion": "O 68%, Si 23%; bends SiO₄ groups"}, {"frequency_cm-1": 567, "symmetry": "Bg", "allowed_in": "Raman", "gruneisen_parameter": 0.67, "slope_cm-1_per_GPa": 3.0, "kinetic_energy_and_motion": "O 66%, Si 24%; bends SiO₄ groups"}, {"frequency_cm-1": 570, "symmetry": "Bu", "allowed_in": "infrared", "gruneisen_parameter": 0.56, "slope_cm-1_per_GPa": 2.5, "kinetic_energy_and_motion": "O 83%; bends SiO₄ groups"}, {"frequency_cm-1": 575, "symmetry": "Ag", "allowed_in": "Raman", "gruneisen_parameter": 0.49, "slope_cm-1_per_GPa": 2.2, "kinetic_energy_and_motion": "O 71%, Si 22%; bends SiO₄ groups"}, {"frequency_cm-1": 591, "symmetry": "Bg", "allowed_in": "Raman", "gruneisen_parameter": 0.59, "slope_cm-1_per_GPa": 2.8, "kinetic_energy_and_motion": "O 82%; bends SiO₄ groups"}, {"frequency_cm-1": 606, "symmetry": "Au", "allowed_in": "infrared", "gruneisen_parameter": 0.48, "slope_cm-1_per_GPa": 2.3, "kinetic_energy_and_motion": "O 81%; bends SiO₄ groups"}, {"frequency_cm-1": 615, "symmetry": "Bu", "allowed_in": "infrared", "gruneisen_parameter": 0.87, "slope_cm-1_per_GPa": 4.2, "kinetic_energy_and_motion": "O 86%; stretches Sc–O"}, {"frequency_cm-1": 635, "symmetry": "Bg", "allowed_in": "Raman", "gruneisen_parameter": 0.89, "slope_cm-1_per_GPa": 4.5, "kinetic_energy_and_motion": "O 87%; stretches Sc–O"}, {"frequency_cm-1": 668, "symmetry": "Ag", "allowed_in": "Raman", "gruneisen_parameter": 0.84, "slope_cm-1_per_GPa": 4.4, "kinetic_energy_and_motion": "O 91%; stretches Sc–O"}, {"frequency_cm-1": 673, "symmetry": "Au", "allowed_in": "infrared", "gruneisen_parameter": 0.61, "slope_cm-1_per_GPa": 3.2, "kinetic_energy_and_motion": "O 83%; stretches Sc–O"}, {"frequency_cm-1": 878, "symmetry": "Bu", "allowed_in": "infrared", "gruneisen_parameter": 0.81, "slope_cm-1_per_GPa": 5.6, "kinetic_energy_and_motion": "O 85%, Si 15%; stretches Si–O"}, {"frequency_cm-1": 885, "symmetry": "Au", "allowed_in": "infrared", "gruneisen_parameter": 0.88, "slope_cm-1_per_GPa": 6.2, "kinetic_energy_and_motion": "O 84%; stretches Si–O"}, {"frequency_cm-1": 907, "symmetry": "Bg", "allowed_in": "Raman", "gruneisen_parameter": 0.75, "slope_cm-1_per_GPa": 5.4, "kinetic_energy_and_motion": "O 90%; stretches Si–O"}, {"frequency_cm-1": 910, "symmetry": "Ag", "allowed_in": "Raman", "gruneisen_parameter": 0.79, "slope_cm-1_per_GPa": 5.7, "kinetic_energy_and_motion": "O 92%; stretches Si–O"}, {"frequency_cm-1": 910, "symmetry": "Bu", "allowed_in": "infrared", "gruneisen_parameter": 0.66, "slope_cm-1_per_GPa": 4.8, "kinetic_energy_and_motion": "O 73%, Si 27%; stretches Si–O"}, {"frequency_cm-1": 917, "symmetry": "Au", "allowed_in": "infrared", "gruneisen_parameter": 0.72, "slope_cm-1_per_GPa": 5.2, "kinetic_energy_and_motion": "O 74%, Si 26%; stretches Si–O"}, {"frequency_cm-1": 919, "symmetry": "Bu", "allowed_in": "infrared", "gruneisen_parameter": 0.75, "slope_cm-1_per_GPa": 5.5, "kinetic_energy_and_motion": "O 58%, Si 42%; stretches Si–O antisymmetrically"}, {"frequency_cm-1": 927, "symmetry": "Au", "allowed_in": "infrared", "gruneisen_parameter": 0.79, "slope_cm-1_per_GPa": 5.8, "kinetic_energy_and_motion": "O 58%, Si 41%; stretches Si–O antisymmetrically"}, {"frequency_cm-1": 928, "symmetry": "Ag", "allowed_in": "Raman", "gruneisen_parameter": 0.74, "slope_cm-1_per_GPa": 5.5, "kinetic_energy_and_motion": "O 64%, Si 36%; stretches Si–O antisymmetrically"}, {"frequency_cm-1": 930, "symmetry": "Bg", "allowed_in": "Raman", "gruneisen_parameter": 0.7, "slope_cm-1_per_GPa": 5.2, "kinetic_energy_and_motion": "O 73%, Si 27%; stretches Si–O antisymmetrically"}, {"frequency_cm-1": 954, "symmetry": "Ag", "allowed_in": "Raman", "gruneisen_parameter": 1.04, "slope_cm-1_per_GPa": 7.9, "kinetic_energy_and_motion": "O 68%, Si 32%; stretches Si–O antisymmetrically"}, {"frequency_cm-1": 955, "symmetry": "Au", "allowed_in": "infrared", "gruneisen_parameter": 0.88, "slope_cm-1_per_GPa": 6.7, "kinetic_energy_and_motion": "O 61%, Si 39%; stretches Si–O antisymmetrically"}, {"frequency_cm-1": 960, "symmetry": "Bu", "allowed_in": "infrared", "gruneisen_parameter": 0.95, "slope_cm-1_per_GPa": 7.2, "kinetic_energy_and_motion": "O 63%, Si 36%; stretches Si–O antisymmetrically"}, {"frequency_cm-1": 985, "symmetry": "Ag", "allowed_in": "Raman", "gruneisen_parameter": 0.63, "slope_cm-1_per_GPa": 4.9, "kinetic_energy_and_motion": "O 65%, Si 35%; stretches Si–O antisymmetrically"}, {"frequency_cm-1": 992, "symmetry": "Bg", "allowed_in": "Raman", "gruneisen_parameter": 0.9, "slope_cm-1_per_GPa": 7.0, "kinetic_energy_and_motion": "O 64%, Si 36%; stretches Si–O antisymmetrically"}, {"frequency_cm-1": 1015, "symmetry": "Bg", "allowed_in": "Raman", "gruneisen_parameter": 0.63, "slope_cm-1_per_GPa": 5.1, "kinetic_energy_and_motion": "O 62%, Si 38%; stretches Si–O antisymmetrically"}], "bulk_modulus_GPa": 126, "percent_change_of_axes_for_1_percent_of_volume": {"a": 0.1, "b": 0.28, "c": 0.51}}, "ground_state": {"method": "r²SCAN", "program": "dft", "energy_above_hull_meV_per_atom": 15, "magnetic_order": "none"}, "notes_on_the_results": {"notes": ["The line at 473 cm⁻¹ moves too unevenly on the two sides to have a single slope. Squeezing and stretching give Grüneisen parameters of 0.18 and 0.52. Any other figure for such a line is the mean of the two sides', and counts as no value.", "A separate calculation of its harmonic spectrum, by frozen waves, found no imaginary mode at its own wavevectors."]}, "run_times": {"this_property": ["r²SCAN relaxation in a fixed cell, 9 runs (32 atoms, 120 k-points): from 21 s (3 steps) to 45 s (6 steps) on 16 vCPUs (AMD EPYC), summing to 5.2 min.", "r²SCAN DFPT Γ-point phonons with their ground state, 3 runs (32 atoms, 30 k-points): 47 to 91 s each on 16 vCPUs (AMD EPYC), summing to 3.3 min.", "Together these used 2.3 vCPU-hours."]}}